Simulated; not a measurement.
{"formula": "La2MgO4", "space_group": "I4/mmm", "property": "surface energy and band edges", "of": {"face": "(1 0 3)", "termination": "half a plane of O, with O at 0.09 Å and La at 1.17 Å beneath it as cut"}, "method": {"name": "r²SCAN on a slab, with HSE06 for the band edges that are marked so", "program": "dft", "known_error": "In our tests on ten faces, ionisation energies were on average 0.4 eV off in HSE06 and 0.8 in r²SCAN, and up to 1.1 and 1.7 too low (MgO), and seven faces' affinities 0.3 and 0.4 eV off on average, and up to 0.9 and 1.2; the surface energy is untested."}, "notes": ["The band edges are the crystal's own, and leave out the face's states in the gap.", "The cut leaves half of one plane on each side, and a face that ends in a whole plane can have very different values.", "The cut breaks 24.0 La–O (2.60 to 2.80 Å) and 9.0 Mg–O (1.95 to 2.22 Å) bonds per nm², for the two new faces together.", "The slab is bare and stoichiometric. A learned potential (PET-OMat) chose its cut and starting positions, from which r²SCAN relaxed it, with its middle held. A reconstruction may have been missed.", "The remaining notes are on the crystal's structure and ground state.", "The gap in r²SCAN is typically 20 to 30% too narrow, by our tests."], "caution": "Some of these results are doubtful; see the notes after them.", "structure": {"cell": {"a": 3.892, "c": 12.539}, "sites": [["La", "4e", 0, 0, 0.363], ["Mg", "2a", 0, 0, 0], ["O", "4c", 0, 0.5, 0], ["O", "4e", 0, 0, 0.1773]], "relaxed_in": "r²SCAN", "starting_structure": "a calculated one from the Alexandria database", "slab": {"atoms": 84, "thickness_A": 17.1, "surface_cell": {"a": 7.78, "b": 8.78, "gamma": 102.8}}}, "values": {"surface_energy_J_per_m2": 1.17, "ionisation_energy_eV": 5.69, "electron_affinity_eV": 2.82, "ionisation_energy_hse06_eV": 6.37, "electron_affinity_hse06_eV": 2.55, "gap_at_face_eV": 2.48, "filled_surface_states_above_valence_top_eV": 0.39, "tensile_surface_stress_averaged_over_directions_N_per_m": -0.8, "outer_atoms_move_out_from_slab_middle_A": {"O": -0.03}}, "ground_state": {"method": "r²SCAN", "program": "dft", "energy_above_hull_meV_per_atom": 42, "magnetic_order": "none"}, "notes_on_the_results": {"notes": ["Relaxed in a learned potential, the crystal itself gains a little by distorting, which may have lowered this surface energy by up to 0.07 J/m².", "The surface stress isn't converged with thickness: a thinner slab gives -0.5 N/m.", "The remaining notes are on the crystal's structure and ground state.", "Another structure of this formula, one from the Materials Project in space group Cmce, lies 7 meV per atom below the crystal."]}, "run_times": {"this_property": ["The learned potential PET-OMat, first guess at the structure, which DFT may not use (7 atoms): 10 s on 4 vCPUs (AMD EPYC).", "The learned potential PET-OMat, screening and relaxations of candidate slabs, 3 runs (at most 128 atoms): from 87 s (1 face) to 8.9 min (13 faces) on 16 vCPUs (AMD EPYC), summing to 12 min.", "r²SCAN single point, 8 runs (cell with vacuum): from 13 s (56 atoms, 4 k-points) to 50 s (84 atoms, 12 k-points) on 16 vCPUs (AMD EPYC), summing to 3.5 min.", "r²SCAN single point, 9 runs: from 7 s (7 atoms, 144 k-points) to 38 s (28 atoms, 18 k-points, cell with vacuum) on 4 vCPUs (AMD EPYC), summing to 3.0 min.", "r²SCAN relaxation in a fixed cell, 8 runs (cell with vacuum): from 14 s (28 atoms, 25 k-points, 2 steps) to 76 s (84 atoms, 6 k-points, 9 steps) on 16 vCPUs (AMD EPYC), summing to 4.9 min.", "r²SCAN single point with band energies, 4 runs (cell with vacuum): from 34 s (28 atoms, 36 k-points, bands at 34 k-points) to 1.8 min (84 atoms, 12 k-points, bands at 21 k-points) on 16 vCPUs (AMD EPYC), summing to 4.9 min.", "r²SCAN single point with band energies, 2 runs (7 atoms, bands at 1 k-point): 6 s (147 k-points) and 6 s (72 k-points) on 4 vCPUs (AMD EPYC).", "HSE06 single point with band energies (7 atoms, 147 k-points, bands at 3 k-points): 11 s on 16 vCPUs (AMD EPYC).", "HSE06 single point, 4 runs (cell with vacuum): from 35 s (21 atoms, 16 k-points) to 91 s (56 atoms, 4 k-points) on 16 vCPUs (AMD EPYC), summing to 4.0 min.", "Together these used 8.2 vCPU-hours.", "These runs were for 4 cuts of its faces together."]}}